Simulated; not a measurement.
{"formula": "Zr6Co5Rh", "space_group": "Cmmm", "property": "magnetocrystalline anisotropy and orbital moments", "method": {"name": "r²SCAN with spin–orbit coupling, in the projected form, by second variation, summed by tetrahedra", "program": "dft", "known_error": "On 20 ferromagnetic metals in our tests, given their measured structures and orders, it had the measured easy direction for 16 and the anisotropy constant within a factor of two for 10, but another order can reverse its sign. r²SCAN has no unique form for spins that can tilt. On 60 random magnets with small cells, in the DFT code but with smearing, older PAW data and coarser k-meshes, the spin–orbit part in its multicollinear form, which we trust less, differed from the projected form's by a median of 21%, and had the other sign for 6. In the projected form, second variation came within 10% of self-consistent runs for 56 of the 58 of those that had both."}, "notes": ["The anisotropy is for 0 K, and includes the dipolar energy. We haven't tested the orbital moments against measurements.", "An element's sites are numbered as they come in the structure.", "The remaining notes are on the crystal's structure and ground state.", "r²SCAN puts the magnetic metals Cr, Fe and Co too low in energy beside many of their compounds, so one that has been made can seem unstable, most of all where that element is among its competing phases.", "r²SCAN can give a metal moments that are too large, or that the real one lacks, and can choose the wrong order."], "caution": "Some of these results are doubtful; see the notes after them.", "values": {"anisotropy_constant_MJ_per_m3": 0.0023, "anisotropy_energy_meV_per_magnetic_atom": 0.0006, "easy_axis": "b", "hard_axis": "a", "direction_is_clear_of_the_k_point_error": false, "spin_magnetisation_T": 0.33, "orbital_moments_μB": {"spins along b": {"Zr1": -0.01, "Zr2": -0.01, "Co1": 0.054, "Co2": 0.054, "Co3": 0.054, "Rh": 0.02}, "spins along c": {"Zr1": -0.01, "Zr2": -0.01, "Co1": 0.054, "Co2": 0.054, "Co3": 0.054, "Rh": 0.019}}}, "structure": {"cell": {"a": 4.555, "b": 13.682, "c": 6.455}, "sites": [["Zr", "4k", 0, 0, 0.2454], ["Zr", "8n", 0, 0.3314, 0.2482], ["Co", "2b", 0.5, 0, 0], ["Co", "4i", 0, 0.1655, 0], ["Co", "4j", 0, 0.1671, 0.5], ["Rh", "2c", 0.5, 0, 0.5]], "relaxed_in": "r²SCAN", "starting_structure": "a calculated one from the Alexandria database"}, "ground_state": {"method": "r²SCAN", "program": "dft", "energy_above_hull_meV_per_atom": 9, "magnetic_order": "ferromagnetic"}, "notes_on_the_results": {"notes": ["Spin–orbit coupling is added to the collinear state by second variation. In r²SCAN the spin moments within atomic spheres are Zr1 −0.14, Zr2 −0.16, Co1 1.56, Co2 1.55, Co3 1.57, Rh 0.27 μB.", "The easiest direction comes out as b. Spins along c cost 0.0006 meV per magnetic atom more, and along a, the hardest, 0.0071. The barrier between the first two is K = 0.0023 MJ/m³, to within about 0.0112 from the k-points and how they are summed. K is too near its error, so which direction is easier isn't settled.", "In meV per magnetic atom, the energy along c less that along b is made of +0.0019 from spin–orbit coupling in second variation with smearing, −0.0015 from removing the smearing and +0.0001 from the dipolar fields between the atoms (without a sample's shape). Half the change in each element's spin–orbit energy is Zr +0.0038, Co −0.0023, Rh +0.0004. That splits what two elements cause together equally between them, and would add up to the first part if second order were exact. The shares leave out what removing the smearing adds, so they are at best a rough guide to which element causes the anisotropy.", "Orbital moments are means over a site's atoms, projected on orthogonalised (Löwdin) atomic orbitals, in second variation, and positive where parallel to the atom's spin.", "The anisotropy field 2|K|/M would be 0.0171 T and the hardness 0.16, but no field, magnetic hardness or energy product is given as a value, since K's sign isn't settled.", "The dipolar part is summed over the spin density of the run without spin–orbit coupling. It leaves out each atom's field on itself, taking an atom to be all the points that lie nearest to it.", "In its projected form, r²SCAN sees the spin density only along the direction that is being tested, so a tilt of the spins away from that direction has no exchange field.", "The finest k-mesh has 2,400 points. The directions' energies are summed on it by tetrahedra, which have no smearing but converge more slowly with the k-mesh. The density, the spin and orbital moments and the elements' shares have a Gaussian smearing of 0.1 eV. The PAW data and the cutoff, of 561 eV, are the defaults of the DFT code."]}, "run_times": {"this_property": ["r²SCAN single point (12 atoms, 300 k-points, spin-polarised): 40 s on 8 vCPUs (Intel Xeon).", "NumPy and SciPy, dipolar sum over the spin density: 6 s on 8 vCPUs (Intel Xeon).", "r²SCAN single point with force-theorem magnetic anisotropy, continued from the converged state (12 atoms, 300 k-points, 2,400-point k-mesh for the non-self-consistent bands, spin-polarised): 6.9 min on 8 vCPUs (Intel Xeon).", "Together these used 61 vCPU-minutes."]}}